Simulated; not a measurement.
{"molecule": "La(OH)(OiPr)2", "what": "How hydroxodiisopropoxolanthanum ionises, takes up an electron and breaks into ions, in the gas", "formula": "C6H15LaO3", "ligands": {"OH": "hydroxo", "OiPr": "isopropoxo"}, "about": "Each species is calculated as one molecule in vacuum, in its lowest form found. Molecules are chosen to fill series, and some have never been made.", "series": ["The ions of M(OH)(OiPr)2, in the gas", "The ions of La(OiPr)2X, in the gas", "The ions of La(OH)X2, in the gas", "Ions by the loss of OH from M(OH)(OiPr)2, in the gas", "Ions by the loss of X from La(OiPr)2X, in the gas", "Ions by the loss of OH from La(OH)X2, in the gas", "Ions by the loss of OiPr from M(OH)(OiPr)2, in the gas", "Ions by the loss of OiPr from La(OiPr)2X, in the gas", "Ions by the loss of X from La(OH)X2, in the gas"], "method": {"program": "PySCF 2.15.1, with density fitting. Our own code converges most of its orbitals, by direct minimisation, moves the atoms, and does some of its sums in a faster order.", "structures": "Relaxed in ωB97X-D3(BJ) and def2-TZVP (def2-SVP on C and H past 12 atoms), with core potentials beyond Kr, and with diffuse s and p functions for an anion. Differences of its forces gave the harmonic vibrations. Hirshfeld's charges and spins rest on spherical, spin-restricted Hartree–Fock atoms in their ground configurations, with fractional fillings.", "search": "A neutral's shapes, conformers and spins were searched with the learned potential OrbMol-v2, and then with DFT. Each ion was relaxed in its likely spins, first in def2-SVP, from the neutral's structure, from forms that the potential proposed and, with up to 8 atoms, from stretched and bent ones. It's the lowest form that any start reached, even if its bonds changed. Other isomers weren't searched for, and may lie lower.", "energies": "Differences of single points on those structures, with all electrons and scalar relativity (X2C), in x2c-TZVPPall with diffuse s, p and d functions (on H, x2c-TZVPall with a diffuse s). Each electronic state is the lowest found in ωB97X-D3(BJ), and the other methods start from it. Open shells are unrestricted, and so is a singlet where that was found to lower it. The main method is ωB97M-V, whose VV10 term is added after convergence, and B2GP-PLYP is a double hybrid. Each species has the spin that is lowest in ωB97M-V, unless all three other functionals put another lower. PBE0, and r²SCAN more so, tend to spread a hole or an extra electron too widely, which makes such ions too stable. An anion counts only if it holds its electron, in ωB97M-V and at its own structure, since the energy of one that doesn't depends on the basis.", "shared_terms": "Every method's value includes the same spin–orbit shift, from two-component X2C with Boettger's screening, in a split-valence basis, with 30% exact and 70% non-collinear Slater exchange, whose spin part is scaled where a transition metal's spin would otherwise change. In tests that scaling itself lowered a state by up to 0.14 eV (2% of an ionisation energy), and which states had it isn't recorded. The shift can also miss much of a degenerate level's lowering, which matters most in small radicals of heavy metals. Adiabatic values and thresholds are for 0 K, with the same unscaled zero-point energies. Vertical ones have none. An affinity is positive where the anion lies below the neutral.", "neutrals_whose_search_was_refined_in_PBE0-D3(BJ)_in_dft": ["La(OH)(OiPr)2", "La(OiPr)2", "OH", "OiPr"]}, "checks_against_measurements": ["On 24 measured vertical ionisation energies of transition metals' compounds (d⁰ and d¹⁰ halides and oxides, metallocenes and two carbonyls), ωB97M-V is off by a mean of 0.22 eV (2.3%), which passes the limit of 5% that was set beforehand, as do its trends. It had no case like this one, so this counts as unchecked.", "On 23 measured adiabatic ionisation energies of transition metals' compounds (small oxides, carbonyls, Cp compounds and three monofluorides), ωB97M-V is off by a mean of 0.22 eV (2.9%), which passes the limit of 5% that was set beforehand, as do its trends. It had no case like this one, so this counts as unchecked.", "On 36 measured adiabatic electron affinities of transition metals' compounds (mostly oxides and carbonyls, with only two halides), ωB97M-V is off by a mean of 0.20 eV (9.8%), which passes the limit of 12% that was set beforehand, as do its trends. It had no case like this one, so this counts as unchecked.", "On 14 measured vertical detachment energies (two thirds of them of metal halides' closed-shell anions), ωB97M-V is off by a mean of 0.13 eV (2.7%), but that is too few to judge. It gave no value for 1 more. Its mean signed error is -2.0%, and its largest is 0.22 eV. Its differences between related molecules are 17% off, and 5 of the 5 that are clearly not zero have the right sign. The other methods' mean errors are PBE0-D3(BJ) 11.1% on 14, r²SCAN-D4 15.0% on 14, B2GP-PLYP-D3(BJ) 5.4% on 14, CCSD(T) 1.2% on 14.", "On 16 measured thresholds of dissociative ionisation (of halomethanes, three hydrides and three carbonyls), ωB97M-V is off by a mean of 0.25 eV (2.1%), which passes the limit of 3% that was set beforehand, as do its trends. It had no case like this one, so this counts as unchecked.", "Vertical affinities and the other thresholds have no check of their own."], "check_of_the_search": "120 of these molecules, of up to 25 atoms, were drawn at random and calculated again from other starts, with twice the search. Of 63 main-group ones, 59 kept their ionisation energies and adiabatic affinity within 0.05 eV (about 0.5% of an ionisation energy), and in 1 a value changed by over 0.2 eV or only one search found the ion. Of 57 with a transition metal, 54 kept their ionisation energies and adiabatic affinity within 0.05 eV (about 0.5% of an ionisation energy), and in none a value changed by over 0.2 eV or only one search found the ion.", "check_in_a_second_code": "Psi4 1.11 repeated ωB97M-V's single points for 56 small molecules drawn at random, from its own first guess and with no search for the electronic state. Of 99 adiabatic ionisation energies and affinities, 88 agree within 0.02 eV (about 0.2% of an ionisation energy, or 1% of an affinity), and 9 differ by over 0.1 eV. In 8 of those Psi4's total energies are the higher, as they would be if it stopped in a higher state. The median difference is 0.3 meV. ", "doubts": ["Some of these results are doubtful; see the notes after them."], "ionisation": {"vertical_ionisation_energy": {"eV": {"ωB97M-V": 9.01, "PBE0-D3(BJ)": 8.55, "r²SCAN-D4": 8.16, "B2GP-PLYP-D3(BJ)": 9.12}, "agreement": "They agree on its sign, and span 0.96 eV (11% of ωB97M-V's).", "of_which_eV": {"spin–orbit": 0.0}}, "adiabatic_ionisation_energy": {"eV": {"ωB97M-V": 8.14, "PBE0-D3(BJ)": 8.0, "r²SCAN-D4": 7.88, "B2GP-PLYP-D3(BJ)": 8.22}, "agreement": "They agree on its sign, and span 0.34 eV (4% of ωB97M-V's).", "of_which_eV": {"zero-point": -0.01, "spin–orbit": 0.0}}, "the_ion's_relaxation_from_the_neutral's_structure_in_ωB97M-V_eV": -0.87, "the_orbital_that_is_emptied_in_ωB97M-V": {"percent_on": {"O 2p": 70, "H 1s": 12, "C 2p": 11}, "rms_radius_Å": 1.5, "without_that_electron_it_is_a": "doublet"}}, "attachment": {"vertical_electron_affinity": {"eV": {"ωB97M-V": 0.23, "PBE0-D3(BJ)": 0.41, "r²SCAN-D4": 0.4, "B2GP-PLYP-D3(BJ)": 0.34}, "agreement": "They agree on its sign, and span 0.18 eV (78% of ωB97M-V's).", "of_which_eV": {"spin–orbit": 0.0}}, "adiabatic_electron_affinity": {"eV": {"ωB97M-V": 0.32, "PBE0-D3(BJ)": 0.47, "r²SCAN-D4": 0.48, "B2GP-PLYP-D3(BJ)": 0.43}, "agreement": "They agree on its sign, and span 0.16 eV (50% of ωB97M-V's).", "of_which_eV": {"zero-point": 0.05, "spin–orbit": 0.0}}, "anion's_vertical_detachment_energy": {"eV": {"ωB97M-V": 0.46, "PBE0-D3(BJ)": 0.62, "r²SCAN-D4": 0.59, "B2GP-PLYP-D3(BJ)": 0.56}, "agreement": "They agree on its sign, and span 0.16 eV (35% of ωB97M-V's).", "of_which_eV": {"spin–orbit": 0.0}}, "the_ion's_relaxation_from_the_neutral's_structure_in_ωB97M-V_eV": -0.04, "the_extra_electron's_orbital_in_the_relaxed_anion_in_ωB97M-V": {"percent_on": {"La 6s": 47, "La 5d": 16, "beyond the free atoms' filled and partly filled shells": 36}, "rms_radius_Å": 3.3, "without_that_electron_it_is_a": "singlet"}}, "breaking": {"a_threshold_is": "The least energy that an electron has to bring, for two parts at rest in their lowest forms. An ion can appear later than that, since no barrier or rate of breaking is calculated, and attachment happens only at the molecule's resonances, which aren't calculated either. A negative threshold means that the step gives out energy. To break a bond into neutrals or an ion pair, an electron usually has to excite the molecule first, which can take several eV more than the energy given. Only the breaks that are listed were calculated, and another, such as one within a ligand or the loss of H2 or HX, may need less.", "breaks": [{"parts": [{"species": "La(OiPr)2", "name": "diisopropoxolanthanum", "spins": {"La(OiPr)2": "doublet", "La(OiPr)2⁺": "singlet", "La(OiPr)2⁻": "singlet"}, "in_ωB97M-V_eV": {"adiabatic ionisation energy": 4.64, "adiabatic electron affinity": 0.67}}, {"species": "OH", "name": "hydroxyl radical", "spins": {"OH": "doublet", "OH⁺": "triplet", "OH⁻": "singlet"}, "in_ωB97M-V_eV": {"adiabatic ionisation energy": 12.98, "adiabatic electron affinity": 1.7}}], "thresholds": [{"bond dissociation energy at 0 K": "La(OH)(OiPr)2 → La(OiPr)2 + OH", "eV": {"ωB97M-V": 5.2, "PBE0-D3(BJ)": 4.92, "r²SCAN-D4": 4.94, "B2GP-PLYP-D3(BJ)": 5.06}, "agreement": "They agree on its sign, and span 0.28 eV (5% of ωB97M-V's).", "of_which_eV": {"zero-point": -0.09, "spin–orbit": -0.01}}, {"dissociative ionisation": "e⁻ + La(OH)(OiPr)2 → La(OiPr)2⁺ + OH + 2 e⁻", "eV": {"ωB97M-V": 9.83, "PBE0-D3(BJ)": 9.65, "r²SCAN-D4": 9.64, "B2GP-PLYP-D3(BJ)": 9.78}, "agreement": "They agree on its sign, and span 0.19 eV (2% of ωB97M-V's).", "of_which_eV": {"zero-point": -0.06, "spin–orbit": 0.0}, "dissociation_energy_of_La(OH)(OiPr)2⁺_into_these_in_ωB97M-V_eV": 1.69}, {"dissociative ionisation": "e⁻ + La(OH)(OiPr)2 → La(OiPr)2 + OH⁺ + 2 e⁻", "eV": {"ωB97M-V": 18.18, "PBE0-D3(BJ)": 17.88, "r²SCAN-D4": 17.93, "B2GP-PLYP-D3(BJ)": 17.99}, "agreement": "They agree on its sign, and span 0.30 eV (2% of ωB97M-V's).", "of_which_eV": {"zero-point": -0.13, "spin–orbit": -0.01}, "dissociation_energy_of_La(OH)(OiPr)2⁺_into_these_in_ωB97M-V_eV": 10.03}, {"dissociative attachment": "e⁻ + La(OH)(OiPr)2 → La(OiPr)2⁻ + OH", "eV": {"ωB97M-V": 4.53, "PBE0-D3(BJ)": 4.35, "r²SCAN-D4": 4.45, "B2GP-PLYP-D3(BJ)": 4.42}, "agreement": "They agree on its sign, and span 0.18 eV (4% of ωB97M-V's).", "of_which_eV": {"zero-point": -0.12, "spin–orbit": -0.02}, "dissociation_energy_of_La(OH)(OiPr)2⁻_into_these_in_ωB97M-V_eV": 4.85}, {"dissociative attachment": "e⁻ + La(OH)(OiPr)2 → La(OiPr)2 + OH⁻", "eV": {"ωB97M-V": 3.49, "PBE0-D3(BJ)": 3.35, "r²SCAN-D4": 3.32, "B2GP-PLYP-D3(BJ)": 3.32}, "agreement": "They agree on its sign, and span 0.17 eV (5% of ωB97M-V's).", "of_which_eV": {"zero-point": -0.09, "spin–orbit": -0.01}, "dissociation_energy_of_La(OH)(OiPr)2⁻_into_these_in_ωB97M-V_eV": 3.82}, {"ion pair": "e⁻ + La(OH)(OiPr)2 → La(OiPr)2⁺ + OH⁻ + e⁻", "eV": {"ωB97M-V": 8.13, "PBE0-D3(BJ)": 8.07, "r²SCAN-D4": 8.02, "B2GP-PLYP-D3(BJ)": 8.04}, "agreement": "They agree on its sign, and span 0.11 eV (1% of ωB97M-V's).", "of_which_eV": {"zero-point": -0.06, "spin–orbit": 0.0}}]}, {"parts": [{"species": "La(OH)(OiPr)", "name": "hydroxo(isopropoxo)lanthanum", "spins": {"La(OH)(OiPr)": "doublet", "La(OH)(OiPr)⁺": "singlet", "La(OH)(OiPr)⁻": "singlet"}, "in_ωB97M-V_eV": {"adiabatic ionisation energy": 4.71, "adiabatic electron affinity": 0.63}}, {"species": "OiPr", "name": "isopropoxyl radical", "spins": {"OiPr": "doublet", "OiPr⁺": "singlet", "OiPr⁻": "singlet"}, "in_ωB97M-V_eV": {"adiabatic ionisation energy, to OiPr⁺ (rearranged)": 5.56, "adiabatic electron affinity": 1.72}, "notes": ["OiPr⁺ has 1 stretched or broken C–H bond (1.89 Å) and 1 new O–H contact at a bonding distance (0.98 Å).", "In the search's def2-SVP, the lowest form with the neutral's bonds is a triplet 4.2 eV higher, which may not be a minimum."]}], "thresholds": [{"bond dissociation energy at 0 K": "La(OH)(OiPr)2 → La(OH)(OiPr) + OiPr", "eV": {"ωB97M-V": 4.78, "PBE0-D3(BJ)": 4.5, "r²SCAN-D4": 4.48, "B2GP-PLYP-D3(BJ)": 4.74}, "agreement": "They agree on its sign, and span 0.30 eV (6% of ωB97M-V's).", "of_which_eV": {"zero-point": -0.06, "spin–orbit": 0.01}}, {"dissociative ionisation": "e⁻ + La(OH)(OiPr)2 → La(OH)(OiPr)⁺ + OiPr + 2 e⁻", "eV": {"ωB97M-V": 9.49, "PBE0-D3(BJ)": 9.32, "r²SCAN-D4": 9.26, "B2GP-PLYP-D3(BJ)": 9.56}, "agreement": "They agree on its sign, and span 0.30 eV (3% of ωB97M-V's).", "of_which_eV": {"zero-point": -0.04, "spin–orbit": 0.0}, "dissociation_energy_of_La(OH)(OiPr)2⁺_into_these_in_ωB97M-V_eV": 1.35}, {"dissociative ionisation": "e⁻ + La(OH)(OiPr)2 → La(OH)(OiPr) + OiPr⁺ (rearranged) + 2 e⁻", "eV": {"ωB97M-V": 10.34, "PBE0-D3(BJ)": 10.16, "r²SCAN-D4": 10.16, "B2GP-PLYP-D3(BJ)": 10.33}, "agreement": "They agree on its sign, and span 0.18 eV (2% of ωB97M-V's).", "of_which_eV": {"zero-point": -0.01, "spin–orbit": 0.01}, "dissociation_energy_of_La(OH)(OiPr)2⁺_into_these_in_ωB97M-V_eV": 2.2}, {"dissociative attachment": "e⁻ + La(OH)(OiPr)2 → La(OH)(OiPr)⁻ + OiPr", "eV": {"ωB97M-V": 4.14, "PBE0-D3(BJ)": 3.95, "r²SCAN-D4": 4.03, "B2GP-PLYP-D3(BJ)": 4.12}, "agreement": "They agree on its sign, and span 0.19 eV (5% of ωB97M-V's).", "of_which_eV": {"zero-point": -0.09, "spin–orbit": 0.0}, "dissociation_energy_of_La(OH)(OiPr)2⁻_into_these_in_ωB97M-V_eV": 4.46}, {"dissociative attachment": "e⁻ + La(OH)(OiPr)2 → La(OH)(OiPr) + OiPr⁻", "eV": {"ωB97M-V": 3.05, "PBE0-D3(BJ)": 2.88, "r²SCAN-D4": 2.81, "B2GP-PLYP-D3(BJ)": 2.96}, "agreement": "They agree on its sign, and span 0.24 eV (8% of ωB97M-V's).", "of_which_eV": {"zero-point": -0.12, "spin–orbit": 0.01}, "dissociation_energy_of_La(OH)(OiPr)2⁻_into_these_in_ωB97M-V_eV": 3.37}, {"ion pair": "e⁻ + La(OH)(OiPr)2 → La(OH)(OiPr)⁺ + OiPr⁻ + e⁻", "eV": {"ωB97M-V": 7.77, "PBE0-D3(BJ)": 7.69, "r²SCAN-D4": 7.59, "B2GP-PLYP-D3(BJ)": 7.78}, "agreement": "They agree on its sign, and span 0.19 eV (2% of ωB97M-V's).", "of_which_eV": {"zero-point": -0.09, "spin–orbit": 0.0}}]}], "notes": ["In ωB97M-V the lowest dissociative ionisation here is e⁻ + La(OH)(OiPr)2 → La(OH)(OiPr)⁺ + OiPr + 2 e⁻, at 9.49 eV. It's the lowest in the other methods too.", "In ωB97M-V the lowest dissociative attachment here is e⁻ + La(OH)(OiPr)2 → La(OH)(OiPr) + OiPr⁻, at 3.05 eV. It's the lowest in the other methods too."]}, "structures": [{"species": "La(OH)(OiPr)2", "spin": "singlet", "in_ωB97X-D3(BJ)": {"parts": [{"part": "La", "count": 1, "Hirshfeld_charge_e": 1.02}, {"part": "OH", "count": 1, "distances_Å": {"La–O": 2.195}, "Hirshfeld_charge_e": -0.36}, {"part": "OiPr", "count": 2, "distances_Å": {"La–O": 2.186}, "Hirshfeld_charge_e": -0.33}], "angles_degrees": {"O–La–O": [112, 116, 117]}, "zero_point_energy_eV": 5.648, "atoms_Å": "La 0.000 0.000 0.000; O 0.438 -0.908 -1.950; H 0.764 -1.313 -2.753; C 2.237 -1.852 2.955; C 0.710 -1.925 2.903; C 0.077 -1.291 4.142; O 0.240 -1.296 1.744; H 2.640 -2.373 3.838; H 2.561 -0.798 2.997; H 2.672 -2.313 2.054; H 0.418 -2.995 2.876; H 0.363 -0.227 4.207; H 0.402 -1.795 5.067; H -1.021 -1.350 4.084; C 2.406 2.763 1.981; C 1.613 3.090 0.715; C 2.531 3.477 -0.444; O 0.810 1.999 0.357; H 1.724 2.478 2.797; H 3.087 1.916 1.790; H 3.011 3.622 2.316; H 0.955 3.957 0.937; H 3.141 4.362 -0.198; H 3.211 2.642 -0.682; H 1.937 3.702 -1.343"}}, {"species": "La(OH)(OiPr)2⁺", "spin": "doublet", "⟨S²⟩_in_ωB97M-V": 0.75, "starts_relaxed": {"by the learned potential": 38, "by DFT": 3}, "in_ωB97X-D3(BJ)": {"parts": [{"part": "La", "count": 1, "Hirshfeld_charge_e": 1.13, "Hirshfeld_spin": 0.01}, {"part": "OH", "count": 1, "distances_Å": {"La–O": 2.121}, "Hirshfeld_charge_e": -0.28, "Hirshfeld_spin": 0.0}, {"part": "OiPr", "count": 1, "distances_Å": {"La–O": 2.536}, "Hirshfeld_charge_e": 0.34, "Hirshfeld_spin": 0.97}, {"part": "OiPr", "count": 1, "distances_Å": {"La–O": 2.107}, "Hirshfeld_charge_e": -0.2, "Hirshfeld_spin": 0.01}], "angles_degrees": {"O–La–O": [100, 107, 113]}, "zero_point_energy_eV": 5.64, "atoms_Å": "La 0.000 0.000 0.000; O 1.221 -1.193 -1.258; H 1.873 -1.598 -1.835; C 2.240 -1.370 2.251; C 0.935 -1.373 3.033; C 0.848 -0.189 4.064; O -0.169 -1.179 2.239; H 3.090 -1.563 2.922; H 2.416 -0.386 1.781; H 2.236 -2.153 1.477; H 0.779 -2.295 3.627; H 0.948 0.772 3.539; H 1.694 -0.324 4.753; H -0.096 -0.225 4.623; C 3.115 2.469 1.428; C 1.850 2.883 0.687; C 2.142 3.398 -0.717; O 0.953 1.778 0.611; H 2.877 2.101 2.439; H 3.643 1.674 0.875; H 3.802 3.322 1.535; H 1.340 3.676 1.264; H 2.797 4.281 -0.684; H 2.647 2.619 -1.313; H 1.210 3.688 -1.228"}}, {"species": "La(OH)(OiPr)2⁻", "spin": "doublet", "⟨S²⟩_in_ωB97M-V": 0.75, "starts_relaxed": {"by the learned potential": 38, "by DFT": 3}, "in_ωB97X-D3(BJ)": {"parts": [{"part": "La", "count": 1, "Hirshfeld_charge_e": 0.25, "Hirshfeld_spin": 0.95}, {"part": "OH", "count": 1, "distances_Å": {"La–O": 2.223}, "Hirshfeld_charge_e": -0.39, "Hirshfeld_spin": 0.01}, {"part": "OiPr", "count": 2, "distances_Å": {"La–O": 2.227}, "Hirshfeld_charge_e": -0.43, "Hirshfeld_spin": 0.02}], "angles_degrees": {"O–La–O": [105, 109]}, "zero_point_energy_eV": 5.599, "atoms_Å": "La 0.000 0.000 0.000; O 1.212 -0.872 -1.647; H 1.772 -1.242 -2.327; C 2.353 -1.863 2.904; C 0.826 -1.763 3.001; C 0.407 -0.946 4.229; O 0.299 -1.212 1.844; H 2.794 -2.344 3.795; H 2.786 -0.852 2.801; H 2.636 -2.445 2.012; H 0.432 -2.796 3.137; H 0.800 0.082 4.143; H 0.784 -1.390 5.168; H -0.691 -0.886 4.284; C 2.399 2.633 2.177; C 1.634 3.045 0.913; C 2.599 3.461 -0.203; O 0.807 2.018 0.487; H 1.690 2.332 2.965; H 3.045 1.766 1.956; H 3.031 3.452 2.564; H 1.019 3.937 1.172; H 3.244 4.305 0.103; H 3.241 2.607 -0.479; H 2.031 3.759 -1.099"}}], "notes_on_the_results": {"doubts": ["In PBE0-D3(BJ), La(OH)(OiPr)2⁺ at the neutral's structure slid away from the electronic state that it started in."]}, "run_times": ["ωB97X-D3(BJ) relaxations of a neutral species, with its vibrations, and its single points in four functionals and with spin–orbit coupling, and its ions at that structure, its Hartree–Fock orbitals and its dipole in small fields, in PySCF, 2 runs (23 to 25 atoms): 1,874 to 2,197 s each on 16 vCPUs (AMD EPYC, Intel Xeon).", "search over the ions' shapes, conformers and spins, with the learned potential OrbMol-v2, 4 runs (11 to 25 atoms): 79 to 172 s each on 4 vCPUs (AMD EPYC).", "ωB97X-D3(BJ) relaxations of a cation, with its vibrations, and its single points in four functionals and with spin–orbit coupling, in PySCF, 2 runs (23 to 25 atoms): 646 to 1,577 s each on 16 vCPUs (AMD EPYC).", "ωB97X-D3(BJ) relaxations of an anion, with its vibrations, and its single points in four functionals and with spin–orbit coupling, in PySCF, 2 runs (23 to 25 atoms): 1,657 to 1,925 s each on 16 vCPUs (AMD EPYC).", "ωB97X-D3(BJ) relaxations of a neutral species, with its vibrations, and its single points in four functionals and with spin–orbit coupling, and its ions at that structure, its Hartree–Fock orbitals and its dipole in small fields, in PySCF, 2 runs (2 to 11 atoms): 21 to 657 s each on 4 vCPUs (AMD EPYC).", "ωB97X-D3(BJ) relaxations of a cation, with its vibrations, and its single points in four functionals and with spin–orbit coupling, in PySCF, 2 runs (2 to 11 atoms): 16 to 291 s each on 4 vCPUs (AMD EPYC).", "ωB97X-D3(BJ) relaxations of an anion, with its vibrations, and its single points in four functionals and with spin–orbit coupling, in PySCF, 2 runs (2 to 11 atoms): 16 to 451 s each on 4 vCPUs (AMD EPYC).", "search over shapes, conformers and spins, with the learned potential OrbMol-v2 (14 atoms): 37 s on 4 vCPUs (AMD EPYC).", "ωB97X-D3(BJ) relaxations of a neutral species, with its vibrations, and its single points in four functionals and with spin–orbit coupling, and its ions at that structure, its Hartree–Fock orbitals and its dipole in small fields, in PySCF (14 atoms): 990 s on 8 vCPUs (AMD EPYC).", "ωB97X-D3(BJ) relaxations of a cation, with its vibrations, and its single points in four functionals and with spin–orbit coupling, in PySCF (14 atoms): 444 s on 8 vCPUs (AMD EPYC).", "ωB97X-D3(BJ) relaxations of an anion, with its vibrations, and its single points in four functionals and with spin–orbit coupling, in PySCF (14 atoms): 940 s on 8 vCPUs (AMD EPYC)."]}